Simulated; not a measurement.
{"formula": "Tl2PaBr4Cl2", "space_group": "C2/m", "property": "refractive index and optical absorption", "method": {"name": "r²SCAN+rVV10 by independent particles, moved to HSE06's gap, without excitons, local fields, phonons or spin–orbit coupling", "program": "dft", "known_error": "We have no test on magnets, and in our tests on 54 other crystals with direct gaps over 1.2 eV, it missed the refractive index measured below the gap by 3% on average."}, "notes": ["Spin–orbit coupling, which is left out, splits a partly filled f shell, and may change the gap and this spectrum markedly.", "The onsets share the error of HSE06's gap. We have no test on such magnets, and in our tests on four magnetic dioxides of actinides HSE06 missed the measured gap by 0.3 eV on average.", "Coordinates of k are in the reciprocal axes of the conventional cell.", "The remaining notes are on the crystal's structure and ground state.", "Few compounds of Pa have been made, so a missing competing phase is likelier than usual.", "A partly filled 5f shell has several states in r²SCAN, and a calculation can end in one that is up to 0.1 eV per atom above the lowest, with another gap and another ranking of the magnetic orders.", "r²SCAN puts the filled 5f levels of protactinium too high and the empty ones too low, so the real gap may be much wider than r²SCAN's, as it was by 1.5 to 2 eV in our tests of three dioxides.", "With spin–orbit coupling a gap in r²SCAN+rVV10 is usually too narrow, so it needn't be nearer the real one than the gap without.", "r²SCAN+rVV10 can choose the wrong magnetic order, or give one to a crystal that really has none."], "caution": "Some of these results are doubtful; see the notes after them.", "structure": {"cell": {"a": 12.714, "b": 7.567, "c": 7.736, "beta": 127.74}, "sites": [["Tl", "4i", 0.2427, 0, 0.7416], ["Pa", "2a", 0, 0, 0], ["Br", "8j", 0.0453, 0.2572, 0.7913], ["Cl", "4i", 0.2527, 0, 0.3332]], "relaxed_in": "r²SCAN+rVV10", "starting_structure": "a calculated one from the Alexandria database"}, "values": {"refractive_index_at_long_wavelengths": 1.94, "electronic_permittivity": 3.77, "refractive_index_at_589_nm": 1.99, "refractive_index_at_589_nm_by_polarisation": {"at 49° from a": 1.97, "along b": 1.98, "at 11° from c": 2.01}, "birefringence_at_long_wavelengths": 0.038, "birefringence_at_589_nm": 0.041, "abbe_number": 28, "onset_of_direct_absorption_at_1_per_μm_eV": 3.82, "onset_above_band_gap_eV": 1.06, "onset_of_direct_absorption_at_10_per_μm_eV": 5.78, "direct_absorption_at_589_nm_per_μm": 0, "efficiency_of_an_ideal_solar_cell_0.5_μm_thick_by_direct_absorption_percent": 1.7}, "ground_state": {"method": "r²SCAN+rVV10", "program": "dft", "energy_above_hull_meV_per_atom": 8, "magnetic_order": "ferromagnetic", "kind_of_order_is_decided_in_this_method": false}, "notes_on_the_results": {"notes": ["Every transition is moved up by 1.61 eV, which makes the least direct gap 2.80 eV, as in HSE06. The band gap in HSE06 is 2.76 eV, and without phonons nothing is absorbed between the two.", "The transition across r²SCAN+rVV10's least direct gap, at the zone-boundary point k = (1, 0, −0.5), is forbidden or nearly so: its Kane energy 2|p|²/m is under 0.01 eV. No transition at that point up to 3.0 eV higher has a mean Kane energy of 1 eV.", "Direct absorption that is under 1 per μm, but can still matter in a thick piece, begins at the least direct gap of 2.80 eV.", "Some polarisation reaches 1 per μm at 3.77 eV, and at 3.99 eV all of them do, a spread of 0.22 eV. The first polarisation lies at 61° from a and the last along b, 90° apart.", "Up to 10 eV, the mean ε₂, smoothed by 0.1 eV, has peaks of 0.26 at 4.3 eV and 7.9 at 7.8 eV.", "Sunlight (AM1.5G) offers 3.4 mA/cm² above the band gap of 2.76 eV, of which a film 500 nm thick on a mirror, with no reflection at its front, absorbs 0.8. With only the radiative loss of a perfect absorber with that gap, a film's efficiency would be 1.7%. That is as uncertain as the absorption near the edge.", "The shift exceeds the gap that it corrects, so the strength of the absorption near the edge is uncertain. Where that absorption is strong, the index is uncertain too, even at long wavelengths. In a magnet one shift for all transitions is crude, and those within an ion's own shell, which colour many such crystals, are missing. With Tl and Pa, spin–orbit coupling could lower the edge by anything from almost nothing to about 1.2 eV, and no value from this spectrum is corrected for that. If p, d or f levels of Tl and Pa form a band edge, spin–orbit coupling mixes them, which can brighten a weak or forbidden transition, though not one that parity forbids, and can shrink the spread between polarisations. r²SCAN+rVV10 misplaces the f levels of Pa, so the transitions from or to them are unreliable.", "The remaining notes are on the crystal's structure and ground state.", "The crystal's relaxation moved far from the starting structure.", "The ground state's moments on protactinium are the spins alone, without the orbital moments that spin–orbit coupling brings. The real moments on protactinium, and their order, may be quite different, or they may vanish.", "The magnetic order is undecided, since the lowest states are too close to rank with confidence. The spins lie 7.4 Å or more apart and hardly couple, so they would be paramagnetic at all but the lowest temperatures.", "The gap depends on the order: in r²SCAN+rVV10 and on the same k-points, another state, with opposed spins and no net moment, has a gap that is 0.08 eV wider."]}, "run_times": {"this_property": ["HSE06 single point with band energies, 2 runs (9 atoms, 3×3×3 k-mesh, bands at 6 k-points, spin-polarised): 2.7 to 2.9 min each on 16 vCPUs (Intel Xeon).", "PBEsol+U single point, 2 runs (9 atoms, 2×2×2 k-mesh, spin-polarised): 9 to 16 s each on 4 vCPUs (Intel Xeon).", "PBEsol+U search for the lowest filling of the orbitals (9 atoms, 2×2×2 k-mesh, spin-polarised, light settings): 12 s on 4 vCPUs (Intel Xeon).", "r²SCAN+rVV10 single point with independent-particle optics, 2 runs (9 atoms, 128 k-points, spin-polarised): 57 s (1 k-point for the optics, 28 empty bands) and 6.1 min (64 empty bands, k·p interpolation between the k-points) on 16 vCPUs (Intel Xeon).", "Together these used 3.4 vCPU-hours."]}}